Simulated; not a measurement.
{"formula": "Co5Ni", "space_group": "P-62m", "property": "surface energy and work function", "of": {"face": "(1 0 -1 1)", "termination": "half a plane of Co, with Co at 0.45 Å, Co at 0.91 Å and Ni at 1.36 Å beneath it as cut"}, "method": {"name": "r²SCAN on a slab", "program": "dft", "known_error": "In our r²SCAN tests on four faces of Fe and Ni, work functions were 0.25 to 1.0 eV too low, and Fe's mean surface energy matched measurement; other magnets' are untested."}, "notes": ["The slab was started in the crystal's magnetic order, and no other was tried at the face.", "The surface stress is rough: in our test on one face of a metal, it went from 0.8 to 1.9 N/m with the mesh and the thickness.", "The moments are sizes, for each element's outermost atoms, however deep those lie. Each is within a sphere whose radius is about 0.4 of its atom's shortest bond, so a change in that bond at the face changes the value by that alone.", "The cut leaves half of one plane on each side, and a face that ends in a whole plane can have very different values.", "The cut breaks 51.3 Co–Co (2.46 to 2.48 Å) and 21.4 Co–Ni (2.46 to 2.47 Å) bonds per nm², for the two new faces together.", "The slab is bare and stoichiometric. A learned potential (PET-OMat) chose its cut and starting positions, from which r²SCAN relaxed it. A reconstruction may have been missed, and no other thickness was tried.", "The remaining notes are on the crystal's structure and ground state.", "r²SCAN puts the magnetic metals Cr, Fe and Co too low in energy beside many of their compounds, so one that has been made can seem unstable, most of all where that element is among its competing phases.", "r²SCAN can give a metal moments that are too large, or that the real one lacks, and can choose the wrong order."], "values": {"surface_energy_J_per_m2": 2.74, "work_function_eV": 4.31, "tensile_surface_stress_averaged_over_directions_N_per_m": 1.4, "outer_atoms_move_out_from_slab_middle_A": {"Co": -0.16}, "moment_within_spheres_of_topmost_atoms_μB": {"Co": 2.1, "Ni": 0.81}, "their_moment_within_spheres_in_the_crystal_μB": {"Co": 1.91, "Ni": 0.75}}, "structure": {"cell": {"a": 4.286, "c": 3.997}, "sites": [["Co", "2c", "1/3", "2/3", 0], ["Co", "3g", 0.3331, 0, 0.5], ["Ni", "1a", 0, 0, 0]], "relaxed_in": "r²SCAN", "starting_structure": "a calculated one from the Alexandria database", "slab": {"atoms": 48, "thickness_A": 10.9, "surface_cell": {"a": 4.29, "b": 10.91, "gamma": 90.0}}}, "ground_state": {"method": "r²SCAN", "program": "dft", "energy_above_hull_meV_per_atom": 23, "magnetic_order": "ferromagnetic"}, "notes_on_the_results": {"notes": ["Another cut of this face gives 2.73 J/m², as the mean of its two sides."]}, "run_times": {"this_property": ["The learned potential PET-OMat, first guess at the structure, which DFT may not use (6 atoms): 8 s on 4 vCPUs (AMD EPYC).", "The learned potential PET-OMat, screening and relaxations of candidate slabs, 3 runs (at most 96 atoms): from 33 s (1 face) to 2.1 min (13 faces) on 16 vCPUs, summing to 3.5 min.", "r²SCAN relaxation in a fixed cell (18 atoms, 81 k-points, spin-polarised, cell with vacuum, 4 steps): 35 s on 16 vCPUs (AMD EPYC).", "r²SCAN single point, 2 runs (spin-polarised): 30 s (6 atoms, 2,873 k-points) and 67 s (18 atoms, 169 k-points, cell with vacuum) on 4 vCPUs (AMD EPYC).", "r²SCAN relaxation in a fixed cell, 3 runs (spin-polarised, cell with vacuum): from 58 s (18 atoms, 90 k-points, 4 steps) to 4.9 min (48 atoms, 36 k-points, 6 steps) on 16 vCPUs (AMD EPYC), summing to 8.2 min.", "r²SCAN single point, 5 runs (spin-polarised): from 70 s (18 atoms, 182 k-points, cell with vacuum) to 3.7 min (48 atoms, 65 k-points, cell with vacuum) on 16 vCPUs (AMD EPYC), summing to 11 min.", "r²SCAN single point (6 atoms, 3,276 k-points, spin-polarised): 3.4 min on 4 vCPUs (AMD EPYC).", "Together these used 6.5 vCPU-hours.", "These runs were for 4 cuts of its faces together."]}}